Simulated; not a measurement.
{"material": "LaNiIn4", "space_group": "Cmcm (63)", "method": "Plane-wave PAW DFT in our DFT code, on a perfect, fully ordered crystal, which may really be disordered, or stable only at another pressure or temperature. The main method, r²SCAN, relaxed it at 0 K within its space group, and searched its primitive cell for a lower electronic or magnetic state. Its Fermi surface is in r²SCAN, PBEsol, LAK (the meta-GGA of Lebeda, Aschebrock and Kümmel), HSE06 and r²SCAN with spin–orbit coupling, all from that structure and any moments, with no further search. Spin–orbit coupling is left out unless it's named. The interpolated bands were cut into sheets at a row of energies, for a thermal mean at 295 K, and Chambers's formula was summed over the electrons' semiclassical orbits on them, without magnetic breakdown. Except in any section on phonons, the scattering isn't calculated. Every state is assumed to have either the same mean free path λ or the same relaxation time, whose size then cancels from the weak-field Hall coefficient. In r²SCAN, PBEsol and r²SCAN with spin–orbit coupling the sheets are the program's coarser ones, since the run with the usual ones failed. The Hall tensors for assumed scattering in r²SCAN, PBEsol and r²SCAN with spin–orbit coupling, at 295 K, and any bands' parts of them, come instead from further runs, in which our own code summed the weak-field limit of Chambers's formula over the sheets' triangles, with no orbits. Those sheets were cut at the usual accuracy, though in PBEsol and r²SCAN with spin–orbit coupling without the program's optional refinement.", "definitions": "The Hall tensor R is that of E = (R B) × J, and is negative for electrons. Its mean is a third of its trace. The Hall density is 1/|eR|, from that mean, and counts the carriers only for a single round pocket. ρλ is the resistivity times an equal path, and its mean is that of the mean conductivity. The Hall mobility is the size of the mean R over the mean resistivity, so in an anisotropic metal it mixes directions. It's left out where the anisotropy is extreme, or puts it above the mobility for every choice of axes. The ballistic conductance is per area of the named plane. x lies along a, y in the plane of a and b, and z at right angles to both.", "tests": "Our tests, as shares of a Hall tensor's largest component (or of 0.5e-10 m³/C, if that is more), for assumed scattering: in the main method, finer meshes and sheets moved about 4,000 metals' tensors at 0 K by a median 0.3%, about one in 100 by over 10%, and the worst by 56%. Our own sum over the triangles stands in for the orbits where the usual sheets failed, where ρλ differs over tenfold between directions, or where the tensors at 0 and 295 K lie very far apart. In PBEsol, VASP with BoltzTraP2 repeated 131 cells of up to 8 atoms within a median 2.5% for equal paths and 5% for equal times, though a tenth were over about 20% off, and the worst 73%. The finer settings moved the mean transverse magnetoresistance at 100 T nm by a median 0.3% of itself and up to 20%, where it's over 0.001%. HSE06's k-mesh is twice as coarse as the others', and neither it nor the phonons' meshes were tested.", "lab_check": "Our Hall coefficients missed their lab check, which was fixed beforehand for equal paths. In 15 nonmagnetic compounds at room temperature, two of them silicides and none an aluminide, the main method's differed from the measured ones by a median 59%, with one sign wrong, and 5 of 14 elements' signs were wrong too. For equal times the compounds' differed by 57%, with no sign wrong. With the phonons' own scattering they differed by 39%, with no sign wrong, in the 14 that gave a value. Most of the measurements are of films or were read off figures, and three doubtful ones were left out. Other studies of three of our worst misses, which we looked for only afterwards, differ from those used by up to tenfold and lie nearer to ours, so these figures may overstate our errors up to twofold.", "series": ["Crystals in Cmcm with 2+2+4 In, 2 Ni and 2 X in the primitive cell: Hall coefficients"], "doubts": ["Some of these results are doubtful; see the notes after them."], "with_the_phonons'_scattering": "Its phonons weren't calculated, so its stability is unchecked too.", "Hall_coefficient_at_295_K_for_assumed_scattering_1e-10_m3_C": {"r²SCAN": {"equal_mean_free_paths": {"field along a": -0.782, "field along b": 3.56, "field along c": 3.99, "mean": 2.25}, "equal_relaxation_times": {"field along a": 0.83, "field along b": 2.27, "field along c": 2.13, "mean": 1.75}}, "PBEsol": {"equal_mean_free_paths": {"field along a": -0.07, "field along b": 3.6, "field along c": 3.4, "mean": 2.31}, "equal_relaxation_times": {"field along a": 1.44, "field along b": 2.33, "field along c": 2.0, "mean": 1.92}}, "LAK": {"equal_mean_free_paths": {"field along a": -0.417, "field along b": 3.5, "field along c": 4.81, "mean": 2.63}, "equal_relaxation_times": {"field along a": 1.25, "field along b": 2.18, "field along c": 3.08, "mean": 2.17}}, "HSE06": {"equal_mean_free_paths": {"field along a": 1.1, "field along b": 3.93, "field along c": 4.58, "mean": 3.21}, "equal_relaxation_times": {"field along a": 1.75, "field along b": 2.32, "field along c": 2.94, "mean": 2.33}}, "r²SCAN with spin–orbit coupling": {"equal_mean_free_paths": {"field along a": -0.879, "field along b": 3.56, "field along c": 4.04, "mean": 2.24}, "equal_relaxation_times": {"field along a": 0.838, "field along b": 2.5, "field along c": 2.25, "mean": 1.86}}}, "its_mean_for_equal_paths": {"sign": "All 5 methods with a value have it positive, though they share that assumption.", "range_across_methods_1e-10_m3_C": 0.97, "as_percent_of_their_mean_size": 38.0}, "from_that_mean": {"r²SCAN": {"sign": "as of holes", "Hall_density_1e22_per_cm3": 2.77, "Hall_density_per_atom": 0.637, "Hall_mobility_for_each_nm_of_path_cm2_V_s": 1.15}, "PBEsol": {"sign": "as of holes", "Hall_density_1e22_per_cm3": 2.7, "Hall_density_per_atom": 0.622, "Hall_mobility_for_each_nm_of_path_cm2_V_s": 1.2}, "LAK": {"sign": "as of holes", "Hall_density_1e22_per_cm3": 2.37, "Hall_density_per_atom": 0.546, "Hall_mobility_for_each_nm_of_path_cm2_V_s": 1.32}, "HSE06": {"sign": "as of holes", "Hall_density_1e22_per_cm3": 1.95, "Hall_density_per_atom": 0.448, "Hall_mobility_for_each_nm_of_path_cm2_V_s": 1.6}, "r²SCAN with spin–orbit coupling": {"sign": "as of holes", "Hall_density_1e22_per_cm3": 2.79, "Hall_density_per_atom": 0.641, "Hall_mobility_for_each_nm_of_path_cm2_V_s": 1.13}}, "by_band_in_r²SCAN_for_equal_paths": {"about": "The bands near the Fermi level, upwards in energy, but for those with next to no part. Two that a screw axis sticks together on a face of the zone count as one.", "bands": [{"percent_of_the_conductivity": 25.1, "part_of_the_mean_Hall_coefficient_1e-10_m3_C": 5.06}, {"percent_of_the_conductivity": 74.9, "part_of_the_mean_Hall_coefficient_1e-10_m3_C": -2.8}, {"percent_of_the_conductivity": 0.0, "part_of_the_mean_Hall_coefficient_1e-10_m3_C": -0.011}]}, "magnetoresistance": {"about": "The rise of the resistivity in a field, in % and to no finer than 0.001, for equal paths. It depends only on the field times the path. A mean is over fields and currents along x, y and z. These values have no lab check.", "transverse_mean": {"r²SCAN": {"100 T nm": 3.0, "1000 T nm": 60.0}, "PBEsol": {"100 T nm": 3.3, "1000 T nm": 66.0}, "LAK": {"100 T nm": 2.9, "1000 T nm": 58.0}, "HSE06": {"100 T nm": 3.2, "1000 T nm": 62.0}, "r²SCAN with spin–orbit coupling": {"100 T nm": 3.6, "1000 T nm": 70.0}}, "longitudinal_mean": {"r²SCAN": {"100 T nm": 1.5, "1000 T nm": 21.0}, "PBEsol": {"100 T nm": 1.6, "1000 T nm": 22.0}, "LAK": {"100 T nm": 1.5, "1000 T nm": 21.0}, "HSE06": {"100 T nm": 1.6, "1000 T nm": 23.0}, "r²SCAN with spin–orbit coupling": {"100 T nm": 1.4, "1000 T nm": 19.0}}, "in_r²SCAN_at_100_T_nm": {"field along x": {"current along x": 1.3, "current along y": 3.6, "current along z": 2.3}, "field along y": {"current along x": 3.2, "current along y": 1.8, "current along z": 2.3}, "field along z": {"current along x": 2.6, "current along y": 4.1, "current along z": 1.3}}}, "Fermi_surface": {"r²SCAN": {"rho_lambda_1e-16_ohm_m2": {"along a": 15.8, "along b": 30.1, "along c": 17.8, "mean": 19.6}, "mean_speed_1e5_m_s": 6.76, "ballistic_conductance_1e15_S_m2": {"(001)": 0.414, "(100)": 0.445, "(010)": 0.304, "(110)": 0.436, "(101)": 0.429, "(011)": 0.393, "(111)": 0.424}}, "PBEsol": {"rho_lambda_1e-16_ohm_m2": {"along a": 15.7, "along b": 28.7, "along c": 17.4, "mean": 19.2}, "mean_speed_1e5_m_s": 6.22, "ballistic_conductance_1e15_S_m2": {"(001)": 0.421, "(100)": 0.447, "(010)": 0.313, "(110)": 0.439, "(101)": 0.435, "(011)": 0.402, "(111)": 0.429}}, "LAK": {"rho_lambda_1e-16_ohm_m2": {"along a": 15.4, "along b": 32.9, "along c": 17.9, "mean": 19.9}, "mean_speed_1e5_m_s": 6.9, "ballistic_conductance_1e15_S_m2": {"(001)": 0.41, "(100)": 0.45, "(010)": 0.287, "(110)": 0.439, "(101)": 0.431, "(011)": 0.387, "(111)": 0.425}}, "HSE06": {"rho_lambda_1e-16_ohm_m2": {"along a": 15.7, "along b": 30.4, "along c": 18.7, "mean": 20.0}, "mean_speed_1e5_m_s": 7.87, "ballistic_conductance_1e15_S_m2": {"(001)": 0.397, "(100)": 0.442, "(010)": 0.298, "(110)": 0.433, "(101)": 0.424, "(011)": 0.379, "(111)": 0.418}}, "r²SCAN with spin–orbit coupling": {"rho_lambda_1e-16_ohm_m2": {"along a": 15.8, "along b": 30.4, "along c": 18.3, "mean": 19.9}, "mean_speed_1e5_m_s": 6.65, "ballistic_conductance_1e15_S_m2": {"(001)": 0.405, "(100)": 0.443, "(010)": 0.301, "(110)": 0.434, "(101)": 0.425, "(011)": 0.385, "(111)": 0.42}}}, "at_0_K": {"Hall_coefficient_1e-10_m3_C": {"r²SCAN": {"equal_mean_free_paths": {"field along a": -2.64, "field along b": 3.35, "field along c": 4.57, "mean": 1.76}, "equal_relaxation_times": {"field along a": 0.309, "field along b": 2.23, "field along c": 2.26, "mean": 1.6}}}, "largest_change_of_a_component_with_finer_meshes_and_sheets_in_r²SCAN": {"equal_mean_free_paths": {"1e-10_m3_C": 0.053, "percent_of_the_largest_component": 1.2}, "equal_relaxation_times": {"1e-10_m3_C": 0.007, "percent_of_the_largest_component": 0.3}}}, "copper_calculated_likewise": {"Hall_coefficient_at_295_K_1e-10_m3_C": {"with_the_phonons'_scattering": {"r²SCAN": -0.399, "PBEsol": -0.389, "RPBE": -0.477}, "equal_mean_free_paths": {"r²SCAN": -0.357, "PBEsol": -0.358, "LAK": -0.35, "HSE06": -0.375}, "equal_relaxation_times": {"r²SCAN": -0.452, "PBEsol": -0.453, "LAK": -0.444, "HSE06": -0.472}}, "transverse_magnetoresistance_at_100_T_nm_percent": {"r²SCAN": 0.027, "PBEsol": 0.027, "LAK": 0.027, "HSE06": 0.028}}, "structure_in_r²SCAN": {"conventional_cell": {"lengths_A": [4.5001, 16.9496, 7.2374], "angles_deg": [90.0, 90.0, 90.0]}, "primitive_vectors_A": [[2.25, -8.4748, 0.0], [2.25, 8.4748, 0.0], [0.0, 0.0, 7.2374]], "fractional_sites": [["La", 0.6172, 0.3828, 0.25], ["La", 0.3828, 0.6172, 0.75], ["Ni", 0.2737, 0.7263, 0.25], ["Ni", 0.7263, 0.2737, 0.75], ["In", 0.0, 0.0, 0.0], ["In", 0.0, 0.0, 0.5], ["In", 0.4233, 0.5767, 0.25], ["In", 0.5767, 0.4233, 0.75], ["In", 0.8102, 0.1898, 0.0494], ["In", 0.1898, 0.8102, 0.5494], ["In", 0.8102, 0.1898, 0.4506], ["In", 0.1898, 0.8102, 0.9506]]}, "notes_on_the_results": {"doubts": ["In HSE06 the program warned of a possible lower state, with a gap or unpaired spins, though true metals can get that warning too. None was searched for.", "For a field along at least one axis, the Hall coefficient's sign depends on the scattering."]}, "run_times": ["r²SCAN relaxation of the crystal, with a search for lower electronic states, in our DFT code (12 atoms): 343 s on 32 vCPUs (AMD EPYC).", "r²SCAN Fermi sheets at 295 K, with their orbits in a magnetic field, in our DFT code, in which at least one calculation stopped for want of memory: 157 s on 16 vCPUs (AMD EPYC).", "r²SCAN Fermi sheets at 295 K, with their orbits in a magnetic field, in our DFT code (12 atoms): 64 s on 16 vCPUs (AMD EPYC).", "r²SCAN Fermi sheets at 0 K, with their orbits in a magnetic field, in our DFT code, 2 runs (12 atoms): 155 to 234 s each on 16 vCPUs (AMD EPYC, Intel Xeon).", "PBEsol Fermi sheets at 295 K, with their orbits in a magnetic field, in our DFT code, in which at least one calculation stopped for want of memory: 115 s on 16 vCPUs (AMD EPYC).", "PBEsol Fermi sheets at 295 K, with their orbits in a magnetic field, in our DFT code (12 atoms): 61 s on 16 vCPUs (Intel Xeon).", "LAK Fermi sheets at 295 K, with their orbits in a magnetic field, in our DFT code (12 atoms): 557 s on 16 vCPUs (AMD EPYC).", "HSE06 Fermi sheets at 295 K, with their orbits in a magnetic field, in our DFT code (12 atoms): 979 s on 16 vCPUs (Intel Xeon).", "r²SCAN with spin–orbit coupling Fermi sheets at 295 K, with their orbits in a magnetic field, in our DFT code, in which at least one calculation stopped for want of memory: 421 s on 16 vCPUs (AMD EPYC).", "r²SCAN with spin–orbit coupling Fermi sheets at 295 K, with their orbits in a magnetic field, in our DFT code (12 atoms): 286 s on 16 vCPUs (Intel Xeon).", "r²SCAN Fermi sheets at 295 K, for the sum over their triangles, in our DFT code (12 atoms): 974 s on 16 vCPUs (Intel Xeon).", "PBEsol Fermi sheets at 295 K, for the sum over their triangles, in our DFT code (12 atoms): 156 s on 16 vCPUs (Intel Xeon).", "r²SCAN with spin–orbit coupling Fermi sheets at 295 K, for the sum over their triangles, in our DFT code (12 atoms): 870 s on 16 vCPUs (Intel Xeon)."]}